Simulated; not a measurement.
{"formula": "RbPbF3", "space_group": "Pm-3m", "property": "orbital make-up of the electronic states", "method": {"name": "r²SCAN, with Löwdin's projections of the states", "program": "our DFT code", "known_error": "In our tests on 61 crystals, our DFT code and VASP agreed within 0.05 eV on a centre and 1 point on a share nine times in ten, but another choice of orbitals often changes a share by 10 to 60% of itself, and typically moves a centre by 0.1 eV, or by 0.3 for an early metal's d and 0.7 for a metal's p."}, "notes": ["Our DFT code projects the states on free atoms' orbitals, made orthogonal by Löwdin's method, and our own script averages over energy, so counts and shares are approximate.", "A shell's centre is the mean energy of the middle 80% of its filled states, over all its element's atoms, and its marks are the means around their 10% and 90% points. Its count includes its share of the bonds, so a formally empty shell has one too.", "What a shell has below the lowest energy that is counted, as in the 2s bands of N, O and F, is left out, so its count can be short.", "Energies are from the valence-band top, and states are counted down to −12 eV, or −17 for Rb 4p and Pb 6s. A shell may have gaps between its marks, so its centre is a mean and needn't be a level. Weight in a distant band can pull a mark far out, and the centre too.", "The shares of the highest filled and the lowest empty state are means over any states that are degenerate with them. Those within 0.3 eV can differ, since a flatter band nearby can outweigh that state.", "The rest of the states lies in shells that aren't named, such as most elements' outer s, or in no orbital, as between the atoms. Most metals' empty p shells aren't projected on, so their neighbours' counts and shares take in part of that weight.", "These states are calculated without spin–orbit coupling, which would split Pb 6p and Rb 4p.", "The remaining notes are on the crystal's structure and ground state.", "A real form can lie above another if it is made at high pressure or temperature. DFT can also misrank two forms, as r²SCAN puts rutile above anatase, and hcp Co above bcc.", "Without spin–orbit coupling, the gap in r²SCAN of a halide of Tl or Pb is typically about 10% too narrow.", "With spin–orbit coupling a gap in r²SCAN is usually too narrow, so it needn't be nearer the real one than the gap without."], "caution": "The crystal's structure or ground state is in some doubt; see the notes after the results.", "structure": {"cell": {"a": 4.797}, "sites": [["Rb", "1a", 0, 0, 0], ["Pb", "1b", 0.5, 0.5, 0.5], ["F", "3c", 0, 0.5, 0.5]], "relaxed_in": "r²SCAN", "starting_structure": "a calculated one from the Materials Project"}, "values": {"filled_shells": {"Rb 4p": {"electrons_per_atom": 6.0, "centre_eV": -11.32, "lower_mark_eV": -11.4, "upper_mark_eV": -11.3}, "Pb 6s": {"electrons_per_atom": 1.9, "centre_eV": -5.88, "lower_mark_eV": -8.7, "upper_mark_eV": -1.3}, "Pb 6p": {"electrons_per_atom": 0.7, "centre_eV": -4.98, "lower_mark_eV": -6.4, "upper_mark_eV": -2.8}, "F 2p": {"electrons_per_atom": 5.7, "centre_eV": -4.29, "lower_mark_eV": -5.7, "upper_mark_eV": -3.5}}, "shares_within_0.3_eV_of_the_valence_band_top_percent": {"F 2p": 55, "Pb 6s": 41, "Pb 6p": 3, "the rest": 1}, "shares_within_0.3_eV_of_the_conduction_band_bottom_percent": {"Pb 6p": 68, "F 2p": 7, "the rest": 25}, "shares_of_the_highest_filled_state_percent": {"F 2p": 57, "Pb 6s": 43}, "shares_of_the_lowest_empty_state_percent": {"Pb 6p": 50, "F 2p": 12, "the rest": 38}}, "ground_state": {"method": "r²SCAN", "program": "our DFT code", "energy_above_hull_meV_per_atom": 68, "magnetic_order": "none"}, "notes_on_the_results": {"notes": ["The highest energy at which Rb 4p holds most of the states is −11.26 eV, and the next band begins 2.00 eV above that.", "The remaining notes are on the crystal's structure and ground state.", "The crystal lies 68 meV per atom above another structure of this formula, one built by analogy with a form of CsSnF₃, in space group Pnma."]}, "run_times": {"this_property": ["Our DFT code, r²SCAN single point with density of states (5 atoms, 6×6×6 k-mesh, 12×12×12 k-mesh for the density of states): 8 s on 4 vCPUs (AMD EPYC)."]}}